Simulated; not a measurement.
{"material": "amorphous SiO₂/largely crystalline HfO₂ with an oxide layer of 50% Po and 50% Ti", "family": "dipole layers between amorphous silica and largely crystalline hafnia", "design": {"dopant": "Po", "codopant": "Ti", "share": 50}, "added_cations_1e14_per_cm2": {"Po": 3.63, "Ti": 3.63}, "method": "Learned potentials made this structure. NEP89 quenched the two films, and PET-MAD relaxed them, and then, with every mass set to 25 u, melted the middle of the stack at 5000 K, held it at 3200 K for 4.5 ps, cooled it to 1400 K in 9 ps and then to 100 K, and relaxed it. r²SCAN at 500 eV (PAW, Γ point, dipole correction) then relaxed it for up to 12 steps, towards 0.12 eV/Å. Atoms tagged 0 stayed where the potentials put them, and those tagged 2 moved as one body. The undoped stacks' and crystalline oxides' values were calculated beforehand in the DFT code, with the same PAW files. A threshold shift is the vacuum step of a blank, which is the same stack with a layer of HfO₂, less this stack's.", "check_against_measurements": "This method missed its check: for six elements, differences between mean shifts were 0.32 V off, where 0.25 was allowed and predicting no change gives 0.44. That supports a large change's direction, and not its size. The other quantities are unchecked. No measured shift was compared for Po. Measured with Ti alone, in other stacks: about +0.25 V for 1 nm of its oxide (Maeng et al., Applied Physics Letters 96, 082905, 2010).", "limits": "There is no silicon channel, gate metal or fixed charge, and the layer was put at the interface by hand. The potentials have no explicit long-range electrostatics. PET-MAD's energies favour large dipoles more than r²SCAN's do, so it probably exaggerates differences between layers. The slab's free faces can set its gap. The melt's height is fixed by an assumed volume for each oxide, which the added thickness mostly repeats.", "note": "This is one small glass. Its step scatters from glass to glass by 0.6 to 1.2 V, depending on the layer, so only the mean of many is a prediction. A state's shares are as the DFT code divides it among the atoms, and another division would give other shares.", "zero_of_the_shifts": "The blank only adds HfO₂ to HfO₂, which should shift nothing, yet its vacuum step lies 0.26 ± 0.05 V from that of the stack with no layer, for an unknown cause. So the zero of these shifts is unsure by about that much, and those from the blank were mostly more negative than the measured ones.", "threshold_shift_of_all_cells_V": {"mean": -0.823, "standard_error": 0.069, "cells": 125, "mean_from_the_stack_with_no_layer": -0.55}, "r2SCAN": {"vacuum_step_hafnia_less_silica_eV": 0.651, "slab_gap_eV": 2.395, "highest_filled_state_shares": {"O": 0.95, "Si": 0.0, "Hf": 0.05, "Ti": 0.0, "Po": 0.0}, "lowest_empty_state_shares": {"O": 0.43, "Si": 0.02, "Hf": 0.0, "Ti": 0.14, "Po": 0.41}, "threshold_shift_V": -2.046, "largest_force_left_eV_per_angstrom": 0.092, "dopants": {"Po": {"effective_coordination_number": 3.68, "oxygen_bond_angstrom": 2.079, "share_of_its_oxygens_on_Si": 0.07, "share_of_its_oxygens_on_Hf": 0.57}, "Ti": {"effective_coordination_number": 4.32, "oxygen_bond_angstrom": 1.869, "share_of_its_oxygens_on_Si": 0.12, "share_of_its_oxygens_on_Hf": 0.59}}, "Si_O_Si_bridges": 45, "oxygens_on_one_Si": 6, "O_O_bonds": 0}, "structure_from_the_learned_potentials": {"cell_angstrom": [10.5, 10.5, 29.0], "elements": "O O Si O Si O O O O O Si Si O O O O O O O Si O O Si O O O O O Si O O O O Si O Si O Si O O Si O O O Si O O O Si O Si Si Si Si Si O O O O O O O O O Si Si Si Si O Si O Si O O O Hf O O O O O O O Hf Hf O O O O O Hf Hf O O O O O O Hf Hf O O Hf O Hf O O Hf Hf O Hf Hf O O Hf O Hf O O Hf O O O O O O Hf O Hf O O Hf O O O Hf O Hf Hf O O Hf Hf O Ti O O O O O O Ti O Po Ti O Ti Po Po O O O O O O O O Po", "tags": "111011001000011111000100110010101011101010011011010000000011000001111111212212121112222111212211112111111221122112221222212122221122111211222112111111111111111111111111", "positions_angstrom": [[5.215, 2.898, 10.982], [10.171, 4.593, 9.223], [1.238, 0.675, 9.031], [2.556, 7.418, 8.484], [8.569, 2.286, 12.235], [2.782, 3.661, 11.762], [2.048, 0.667, 7.657], [3.734, 3.728, 5.723], [1.164, 9.623, 9.581], [0.396, 8.59, 7.439], [4.088, 7.032, 8.133], [5.14, 9.681, 6.604], [4.251, 5.845, 7.046], [1.677, 10.026, 12.344], [3.913, 9.973, 10.715], [7.444, 3.477, 12.207], [0.28, 7.217, 9.705], [0.703, 5.306, 11.491], [7.866, 5.01, 7.334], [4.957, 4.532, 6.408], [5.914, 10.472, 7.806], [8.25, 10.458, 9.076], [1.022, 4.642, 8.297], [4.654, 8.32, 7.344], [5.806, 0.932, 14.608], [6.354, 9.013, 10.019], [7.579, 8.41, 7.635], [7.849, 2.363, 8.074], [6.849, 0.106, 13.714], [9.134, 9.117, 5.562], [8.048, 0.91, 12.923], [1.551, 3.405, 7.385], [7.104, 4.254, 9.694], [1.189, 8.236, 8.787], [6.011, 10.122, 12.396], [10.192, 5.797, 10.325], [4.961, 7.859, 11.857], [7.139, 3.821, 8.154], [3.161, 6.185, 11.408], [9.204, 5.132, 5.191], [2.215, 4.96, 11.026], [6.347, 9.361, 5.529], [3.873, 10.435, 5.931], [2.211, 4.854, 9.385], [5.28, 9.302, 11.262], [7.524, 7.031, 5.448], [5.712, 5.374, 11.617], [10.336, 1.391, 8.689], [2.306, 0.413, 6.073], [2.032, 1.303, 10.289], [7.704, 5.474, 5.786], [7.001, 9.549, 8.629], [0.225, 5.644, 5.579], [2.143, 3.384, 5.843], [7.676, 8.526, 6.009], [5.615, 3.677, 7.624], [6.231, 4.824, 5.379], [2.024, 1.841, 5.34], [4.888, 6.656, 9.471], [8.782, 1.967, 10.647], [0.423, 7.21, 5.123], [0.58, 5.734, 7.173], [1.295, 9.807, 5.408], [1.266, 4.502, 5.014], [0.193, 8.676, 5.848], [4.702, 6.496, 11.085], [6.412, 4.014, 11.114], [8.781, 1.494, 9.12], [8.746, 6.251, 10.847], [4.124, 2.824, 12.172], [3.512, 1.343, 12.434], [2.712, 0.336, 11.437], [9.18, 7.046, 22.151], [8.109, 7.549, 18.079], [7.431, 9.799, 23.925], [5.684, 8.51, 23.545], [6.155, 2.165, 17.231], [2.185, 4.526, 21.961], [3.248, 0.232, 19.007], [3.935, 2.116, 23.984], [9.165, 5.256, 18.609], [3.485, 4.202, 18.492], [6.96, 3.187, 19.716], [9.187, 3.267, 23.549], [0.432, 0.682, 22.451], [5.689, 4.518, 21.964], [0.436, 2.116, 23.978], [6.445, 10.014, 17.614], [0.871, 0.739, 20.252], [9.005, 0.184, 17.254], [9.182, 8.511, 23.543], [7.523, 5.686, 17.15], [3.928, 9.8, 23.919], [7.432, 7.358, 23.972], [0.881, 3.745, 19.618], [7.429, 7.076, 15.688], [3.964, 5.731, 20.411], [7.646, 5.791, 20.422], [7.432, 5.927, 22.445], [6.005, 2.81, 15.31], [7.496, 0.652, 20.273], [2.021, 8.42, 14.687], [7.568, 1.307, 18.51], [9.71, 8.277, 15.495], [1.585, 9.362, 19.67], [3.93, 7.36, 23.971], [3.933, 4.555, 23.917], [8.726, 3.925, 20.037], [7.997, 9.005, 16.609], [0.428, 9.801, 23.916], [3.931, 5.929, 22.445], [2.12, 5.558, 19.531], [5.816, 5.295, 18.277], [7.437, 2.114, 23.986], [3.933, 0.682, 22.457], [0.434, 4.557, 23.912], [0.11, 3.902, 17.564], [5.686, 9.769, 21.966], [2.183, 7.048, 22.147], [5.687, 3.264, 23.552], [2.186, 1.796, 22.163], [6.072, 4.757, 15.918], [5.682, 7.042, 22.155], [0.519, 3.215, 15.549], [2.18, 9.772, 21.961], [9.185, 4.521, 21.962], [2.186, 3.268, 23.547], [5.686, 1.793, 22.17], [2.137, 2.14, 19.599], [4.66, 3.277, 13.611], [9.183, 1.797, 22.165], [7.434, 0.679, 22.458], [1.292, 2.105, 17.708], [2.498, 0.848, 15.68], [3.857, 3.22, 16.068], [2.182, 8.512, 23.54], [10.282, 8.69, 19.704], [5.119, 4.105, 19.922], [0.432, 5.931, 22.439], [7.437, 4.555, 23.92], [9.177, 9.772, 21.965], [9.158, 7.091, 19.785], [0.435, 0.586, 16.664], [0.433, 7.361, 23.967], [0.784, 9.316, 13.826], [9.029, 4.553, 16.353], [3.965, 8.731, 16.837], [3.954, 2.537, 20.344], [9.186, 2.607, 18.521], [2.391, 7.57, 19.018], [9.247, 5.616, 13.988], [4.456, 4.852, 16.976], [7.526, 7.662, 12.782], [8.699, 8.264, 11.344], [9.39, 3.879, 14.546], [9.859, 2.896, 12.969], [8.67, 7.298, 14.312], [2.189, 7.656, 16.696], [4.425, 0.155, 17.25], [3.638, 6.212, 16.228], [0.167, 0.244, 14.718], [10.053, 8.18, 12.862], [1.26, 9.613, 17.602], [0.332, 6.124, 20.383], [7.89, 2.922, 14.774], [7.5, 9.512, 14.692], [1.299, 5.482, 17.636], [2.46, 2.587, 14.731]]}, "structure_after_r2SCAN": {"cell_angstrom": [10.5, 10.5, 29.0], "elements": "O O Si O Si O O O O O Si Si O O O O O O O Si O O Si O O O O O Si O O O O Si O Si O Si O O Si O O O Si O O O Si O Si Si Si Si Si O O O O O O O O O Si Si Si Si O Si O Si O O O Hf O O O O O O O Hf Hf O O O O O Hf Hf O O O O O O Hf Hf O O Hf O Hf O O Hf Hf O Hf Hf O O Hf O Hf O O Hf O O O O O O Hf O Hf O O Hf O O O Hf O Hf Hf O O Hf Hf O Ti O O O O O O Ti O Po Ti O Ti Po Po O O O O O O O O Po", "tags": "111011001000011111000100110010101011101010011011010000000011000001111111212212121112222111212211112111111221122112221222212122221122111211222112111111111111111111111111", "positions_angstrom": [[5.19, 2.99, 11.012], [10.17, 4.618, 9.229], [1.258, 0.682, 9.052], [2.556, 7.418, 8.484], [8.61, 2.425, 12.264], [2.766, 3.744, 11.807], [2.048, 0.667, 7.657], [3.734, 3.728, 5.723], [1.185, 9.628, 9.577], [0.396, 8.59, 7.439], [4.088, 7.032, 8.133], [5.14, 9.681, 6.604], [4.251, 5.845, 7.046], [1.646, 10.156, 12.388], [3.931, 10.069, 10.79], [7.443, 3.569, 12.199], [0.275, 7.232, 9.687], [0.709, 5.369, 11.485], [7.866, 5.01, 7.334], [4.957, 4.532, 6.408], [5.914, 10.472, 7.806], [8.244, 10.48, 9.081], [1.022, 4.642, 8.297], [4.654, 8.32, 7.344], [5.868, 1.192, 14.607], [6.356, 9.076, 10.043], [7.579, 8.41, 7.635], [7.849, 2.363, 8.074], [6.869, 0.292, 13.741], [9.134, 9.117, 5.562], [8.108, 1.055, 12.975], [1.551, 3.405, 7.385], [7.095, 4.283, 9.685], [1.189, 8.236, 8.787], [6.053, 10.243, 12.423], [10.178, 5.834, 10.329], [4.961, 7.943, 11.863], [7.139, 3.821, 8.154], [3.165, 6.255, 11.375], [9.204, 5.132, 5.191], [2.216, 5.018, 11.026], [6.347, 9.361, 5.529], [3.873, 10.435, 5.931], [2.211, 4.855, 9.386], [5.308, 9.398, 11.311], [7.524, 7.031, 5.448], [5.736, 5.47, 11.607], [10.346, 1.392, 8.719], [2.306, 0.413, 6.073], [2.054, 1.337, 10.292], [7.704, 5.474, 5.786], [7.001, 9.549, 8.629], [0.225, 5.644, 5.579], [2.143, 3.384, 5.843], [7.676, 8.526, 6.009], [5.615, 3.677, 7.624], [6.231, 4.824, 5.379], [2.024, 1.841, 5.34], [4.905, 6.702, 9.469], [8.8, 2.024, 10.671], [0.423, 7.21, 5.123], [0.58, 5.734, 7.173], [1.295, 9.807, 5.408], [1.266, 4.502, 5.014], [0.193, 8.676, 5.848], [4.71, 6.58, 11.089], [6.4, 4.088, 11.115], [8.788, 1.514, 9.151], [8.758, 6.32, 10.892], [4.12, 2.93, 12.229], [3.512, 1.452, 12.494], [2.72, 0.429, 11.506], [9.208, 7.428, 22.242], [8.199, 7.855, 18.128], [7.459, 10.18, 24.015], [5.712, 8.892, 23.635], [6.166, 2.442, 17.25], [2.213, 4.908, 22.052], [3.279, 0.576, 19.087], [3.963, 2.498, 24.074], [9.208, 5.563, 18.677], [3.523, 4.51, 18.57], [7.005, 3.532, 19.771], [9.215, 3.649, 23.64], [0.46, 1.064, 22.541], [5.717, 4.9, 22.055], [0.464, 2.498, 24.068], [6.501, 10.317, 17.686], [0.911, 1.072, 20.326], [9.052, 0.462, 17.32], [9.21, 8.892, 23.634], [7.577, 5.959, 17.246], [3.956, 10.182, 24.009], [7.46, 7.74, 24.062], [0.93, 4.066, 19.686], [7.461, 7.348, 15.782], [3.999, 6.06, 20.49], [7.698, 6.134, 20.497], [7.46, 6.309, 22.535], [6.026, 3.078, 15.342], [7.525, 1.014, 20.33], [2.005, 8.685, 14.799], [7.621, 1.638, 18.581], [9.742, 8.585, 15.481], [1.642, 9.681, 19.835], [3.958, 7.742, 24.061], [3.961, 4.937, 24.007], [8.768, 4.259, 20.138], [8.0, 9.316, 16.702], [0.456, 10.183, 24.006], [3.959, 6.311, 22.535], [2.156, 5.866, 19.65], [5.871, 5.598, 18.358], [7.465, 2.496, 24.076], [3.961, 1.064, 22.547], [0.462, 4.939, 24.003], [0.148, 4.227, 17.627], [5.714, 10.15, 22.057], [2.211, 7.43, 22.237], [5.715, 3.646, 23.642], [2.214, 2.178, 22.253], [6.143, 5.005, 15.999], [5.71, 7.424, 22.245], [0.609, 3.585, 15.572], [2.208, 10.154, 22.051], [9.213, 4.903, 22.052], [2.214, 3.65, 23.638], [5.714, 2.175, 22.26], [2.182, 2.46, 19.683], [4.659, 3.454, 13.636], [9.211, 2.178, 22.256], [7.462, 1.061, 22.548], [1.301, 2.417, 17.766], [2.597, 1.114, 15.864], [3.883, 3.52, 16.093], [2.21, 8.894, 23.631], [10.354, 9.008, 19.867], [5.168, 4.435, 20.04], [0.46, 6.313, 22.53], [7.465, 4.936, 24.01], [9.205, 10.153, 22.055], [9.205, 7.42, 19.876], [0.495, 0.841, 16.791], [0.461, 7.743, 24.057], [0.757, 9.528, 13.956], [9.072, 4.828, 16.398], [4.003, 9.042, 16.959], [3.997, 2.868, 20.433], [9.226, 2.941, 18.595], [2.432, 7.88, 19.102], [9.233, 5.883, 14.023], [4.513, 5.126, 17.075], [7.511, 7.844, 12.793], [8.75, 8.321, 11.396], [9.41, 4.15, 14.577], [9.867, 3.11, 12.988], [8.646, 7.575, 14.388], [2.248, 7.929, 16.875], [4.456, 0.445, 17.353], [3.684, 6.496, 16.373], [0.289, 0.551, 14.822], [10.062, 8.365, 12.886], [1.288, 9.877, 17.737], [0.361, 6.443, 20.463], [7.925, 3.188, 14.808], [7.489, 9.694, 14.74], [1.322, 5.832, 17.73], [2.465, 2.805, 14.847]]}, "run_times": ["melt and quench of 2 cells with the learned potential PET-MAD, 64 runs (168 atoms): 2,137 to 4,847 s each on 4 vCPUs (AMD EPYC, Intel Xeon).", "r²SCAN relaxation, 127 runs (168 atoms): 443 to 2,405 s each on 16 vCPUs (AMD EPYC, Intel Xeon).", "HSE06 single point, 4 runs (168 atoms): 873 to 1,854 s each on 16 vCPUs (AMD EPYC, Intel Xeon)."]}